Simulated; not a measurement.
{"material": "amorphous SiO₂/largely crystalline HfO₂ with an oxide layer of 75% Nb and 25% Mo", "family": "dipole layers between amorphous silica and largely crystalline hafnia", "design": {"dopant": "Mo", "codopant": "Nb", "share": 75}, "added_cations_1e14_per_cm2": {"Mo": 1.81, "Nb": 5.44}, "method": "Learned potentials made this structure. NEP89 quenched the two films, and PET-MAD relaxed them, and then, with every mass set to 25 u, melted the middle of the stack at 5000 K, held it at 3200 K for 4.5 ps, cooled it to 1400 K in 9 ps and then to 100 K, and relaxed it. r²SCAN at 500 eV (PAW, Γ point, dipole correction) then relaxed it for up to 12 steps, towards 0.12 eV/Å. Atoms tagged 0 stayed where the potentials put them, and those tagged 2 moved as one body. The undoped stacks' and crystalline oxides' values were calculated beforehand in the DFT code, with the same PAW files. A threshold shift is the vacuum step of a blank, which is the same stack with a layer of HfO₂, less this stack's.", "check_against_measurements": "This method missed its check: for six elements, differences between mean shifts were 0.32 V off, where 0.25 was allowed and predicting no change gives 0.44. That supports a large change's direction, and not its size. The other quantities are unchecked. No measured shift was compared for Mo. No measured shift was compared for Nb.", "limits": "There is no silicon channel, gate metal or fixed charge, and the layer was put at the interface by hand. The potentials have no explicit long-range electrostatics. PET-MAD's energies favour large dipoles more than r²SCAN's do, so it probably exaggerates differences between layers. The slab's free faces can set its gap. The melt's height is fixed by an assumed volume for each oxide, which the added thickness mostly repeats.", "note": "This is one small glass. Its step scatters from glass to glass by 0.6 to 1.2 V, depending on the layer, so only the mean of many is a prediction. A state's shares are as the DFT code divides it among the atoms, and another division would give other shares.", "zero_of_the_shifts": "The blank only adds HfO₂ to HfO₂, which should shift nothing, yet its vacuum step lies 0.26 ± 0.05 V from that of the stack with no layer, for an unknown cause. So the zero of these shifts is unsure by about that much, and those from the blank were mostly more negative than the measured ones. This layer's mean shift is negative from the blank and positive from the stack with no layer, so the calculation doesn't show which way it moves a threshold.", "threshold_shift_of_all_cells_V": {"mean": -0.178, "standard_error": 0.065, "cells": 124, "mean_from_the_stack_with_no_layer": 0.084}, "r2SCAN": {"vacuum_step_hafnia_less_silica_eV": -0.393, "slab_gap_eV": 1.862, "highest_filled_state_shares": {"O": 0.95, "Si": 0.0, "Hf": 0.05, "Nb": 0.0, "Mo": 0.0}, "lowest_empty_state_shares": {"O": 0.39, "Si": 0.03, "Hf": 0.0, "Nb": 0.0, "Mo": 0.59}, "threshold_shift_V": -0.381, "largest_force_left_eV_per_angstrom": 0.116, "dopants": {"Mo": {"effective_coordination_number": 4.65, "oxygen_bond_angstrom": 1.822, "share_of_its_oxygens_on_Si": 0.7, "share_of_its_oxygens_on_Hf": 0.1}, "Nb": {"effective_coordination_number": 4.73, "oxygen_bond_angstrom": 1.934, "share_of_its_oxygens_on_Si": 0.25, "share_of_its_oxygens_on_Hf": 0.54}}, "Si_O_Si_bridges": 41, "oxygens_on_one_Si": 14, "O_O_bonds": 0}, "structure_from_the_learned_potentials": {"cell_angstrom": [10.5, 10.5, 30.0], "elements": "O O O O O O Si O O O O Si O Si O O O O O O Si Si O O O Si O O Si Si O O Si O O O Si Si O O O Si O Si O Si O O O O O Si Si Si O O Si Si O Si O Si O Si O O O Si O O O Si O O O Hf O O O Hf Hf Hf O O O Hf Hf O O O O O O O O O O O Hf O O Hf O Hf O Hf O O Hf Hf O O Hf O O Hf Hf Hf O O O O O Hf Hf Hf O O O O O O Hf O O O Hf Hf O O Hf Hf O O O O Nb O O O O O O O O Nb Mo Nb O Nb O O Nb O O O O O O Nb Mo O O", "tags": "10001101011011010100010001101011110100110100101110011000110110110010001012112222121121221212222111111221211221212112211222212111121221121112221211111111111111111111111111111", "positions_angstrom": [[10.18, 5.429, 12.596], [0.661, 9.747, 8.177], [6.392, 0.08, 5.913], [7.056, 6.276, 7.802], [9.995, 9.48, 12.378], [6.368, 4.963, 9.773], [3.548, 4.322, 8.424], [1.892, 9.011, 13.127], [1.014, 5.761, 5.554], [2.508, 8.078, 9.628], [6.225, 4.581, 18.305], [2.032, 4.522, 5.853], [2.159, 6.24, 11.726], [6.835, 9.115, 9.902], [0.21, 8.219, 6.059], [8.596, 2.278, 9.546], [8.786, 9.761, 6.902], [3.386, 5.507, 9.476], [6.623, 9.384, 8.327], [3.448, 2.837, 9.072], [7.683, 5.137, 8.733], [3.066, 6.756, 10.457], [4.848, 4.446, 7.455], [6.923, 8.059, 5.977], [3.56, 4.6, 5.202], [10.256, 6.24, 9.527], [6.52, 5.83, 12.209], [0.083, 6.417, 7.966], [1.881, 9.606, 9.321], [8.781, 2.547, 7.927], [8.359, 9.371, 10.407], [1.48, 3.635, 12.388], [3.215, 9.509, 13.91], [4.004, 8.132, 14.291], [0.452, 0.403, 5.799], [1.324, 0.985, 12.984], [10.4, 6.648, 6.356], [6.131, 1.59, 6.48], [9.916, 2.118, 11.857], [10.334, 7.62, 10.394], [1.228, 3.154, 5.404], [0.557, 2.406, 12.977], [7.602, 1.926, 7.039], [0.953, 1.858, 6.365], [0.639, 5.033, 10.166], [5.069, 4.354, 5.848], [8.744, 5.745, 9.785], [4.527, 6.915, 11.101], [7.361, 1.389, 11.737], [2.431, 1.623, 6.975], [10.278, 2.245, 7.42], [0.998, 10.058, 12.286], [8.487, 2.386, 11.183], [3.51, 1.493, 8.167], [5.62, 2.829, 5.528], [5.017, 1.381, 7.633], [9.288, 8.45, 11.363], [5.962, 6.257, 10.739], [8.871, 6.285, 5.869], [1.038, 5.062, 11.756], [1.305, 10.149, 10.712], [7.275, 6.494, 6.211], [6.7, 7.532, 10.123], [2.746, 8.186, 17.596], [2.263, 4.556, 7.465], [8.531, 4.134, 7.795], [5.805, 10.005, 10.774], [10.399, 9.663, 6.732], [6.222, 5.468, 5.456], [3.064, 0.186, 8.976], [4.077, 10.274, 12.78], [7.186, 9.444, 6.792], [5.99, 0.816, 14.006], [4.162, 10.302, 24.786], [4.259, 9.225, 20.61], [9.55, 8.318, 20.606], [9.398, 2.655, 22.785], [7.658, 7.862, 24.741], [7.664, 10.304, 24.789], [5.909, 3.903, 24.369], [6.031, 8.325, 20.692], [7.661, 1.244, 23.264], [0.929, 9.345, 20.517], [7.44, 4.069, 20.711], [4.16, 2.609, 24.736], [7.719, 5.685, 19.409], [4.164, 6.489, 23.263], [9.411, 0.125, 22.975], [0.703, 4.002, 20.82], [4.159, 5.052, 24.794], [9.474, 6.908, 19.236], [2.404, 2.649, 22.783], [0.664, 5.049, 24.798], [9.406, 7.903, 22.783], [5.913, 0.126, 22.971], [7.646, 6.82, 21.11], [9.469, 9.668, 19.032], [6.606, 9.205, 18.678], [0.551, 5.488, 19.429], [6.097, 1.473, 19.174], [9.35, 4.453, 19.197], [5.914, 9.154, 24.361], [5.907, 2.652, 22.78], [5.867, 2.64, 20.672], [7.659, 5.054, 24.798], [0.561, 0.445, 19.179], [2.166, 7.474, 16.289], [0.654, 2.607, 24.739], [9.408, 3.904, 24.373], [7.771, 0.416, 19.344], [5.913, 5.373, 22.979], [7.613, 6.589, 17.307], [7.661, 6.492, 23.268], [2.541, 7.234, 18.931], [2.39, 4.418, 18.956], [2.415, 9.151, 24.361], [0.665, 6.486, 23.266], [6.948, 4.679, 16.441], [4.331, 3.965, 20.45], [2.42, 7.898, 22.777], [7.654, 2.61, 24.741], [4.168, 7.86, 24.734], [9.412, 5.376, 22.986], [2.589, 8.229, 20.786], [4.161, 1.24, 23.261], [9.31, 3.047, 20.709], [2.531, 2.688, 16.395], [7.729, 1.547, 21.166], [0.79, 1.465, 21.023], [0.67, 7.857, 24.733], [3.998, 6.614, 21.087], [2.413, 5.371, 22.976], [9.412, 9.155, 24.366], [0.76, 6.791, 21.084], [2.361, 1.561, 18.846], [0.662, 10.298, 24.792], [4.262, 5.551, 19.311], [2.475, 2.74, 20.562], [0.35, 1.084, 17.038], [2.409, 0.123, 22.972], [0.66, 1.239, 23.266], [2.41, 3.902, 24.369], [5.832, 6.896, 19.225], [5.914, 7.901, 22.777], [5.669, 6.204, 15.627], [8.152, 3.894, 11.791], [3.851, 6.681, 15.47], [0.652, 5.158, 17.268], [2.239, 9.684, 17.94], [4.793, 2.152, 11.755], [3.832, 5.513, 17.264], [8.719, 3.635, 16.558], [6.655, 9.348, 16.003], [4.087, 1.6, 21.205], [2.831, 10.392, 15.244], [9.518, 2.035, 16.035], [5.6, 0.764, 12.213], [6.573, 1.063, 15.873], [7.726, 9.409, 20.889], [2.258, 4.503, 16.808], [7.892, 0.999, 17.24], [0.069, 2.698, 14.503], [2.897, 0.88, 16.911], [2.767, 5.213, 15.022], [8.52, 7.364, 12.318], [8.324, 1.231, 14.87], [7.998, 5.224, 14.353], [6.171, 2.893, 15.878], [9.432, 1.713, 19.25], [6.364, 8.064, 17.237], [8.291, 5.515, 12.692], [4.358, 8.1, 17.14], [4.688, 0.832, 16.872]]}, "structure_after_r2SCAN": {"cell_angstrom": [10.5, 10.5, 30.0], "elements": "O O O O O O Si O O O O Si O Si O O O O O O Si Si O O O Si O O Si Si O O Si O O O Si Si O O O Si O Si O Si O O O O O Si Si Si O O Si Si O Si O Si O Si O O O Si O O O Si O O O Hf O O O Hf Hf Hf O O O Hf Hf O O O O O O O O O O O Hf O O Hf O Hf O Hf O O Hf Hf O O Hf O O Hf Hf Hf O O O O O Hf Hf Hf O O O O O O Hf O O O Hf Hf O O Hf Hf O O O O Nb O O O O O O O O Nb Mo Nb O Nb O O Nb O O O O O O Nb Mo O O", "tags": "10001101011011010100010001101011110100110100101110011000110110110010001012112222121121221212222111111221211221212112211222212111121221121112221211111111111111111111111111111", "positions_angstrom": [[10.311, 5.32, 12.442], [0.661, 9.747, 8.177], [6.392, 0.08, 5.913], [7.056, 6.276, 7.802], [10.182, 9.364, 12.435], [6.384, 4.976, 9.766], [3.548, 4.322, 8.424], [2.224, 9.044, 13.0], [1.014, 5.761, 5.554], [2.58, 8.095, 9.557], [6.924, 4.704, 18.219], [2.032, 4.522, 5.853], [2.21, 6.28, 11.639], [6.978, 9.109, 9.884], [0.21, 8.219, 6.059], [8.655, 2.233, 9.517], [8.786, 9.761, 6.902], [3.447, 5.536, 9.438], [6.623, 9.384, 8.327], [3.448, 2.837, 9.072], [7.683, 5.137, 8.733], [3.14, 6.795, 10.404], [4.848, 4.446, 7.455], [6.923, 8.059, 5.977], [3.56, 4.6, 5.202], [10.306, 6.189, 9.517], [6.622, 5.813, 12.191], [0.083, 6.417, 7.966], [1.897, 9.596, 9.289], [8.781, 2.547, 7.927], [8.518, 9.321, 10.373], [1.773, 3.631, 12.219], [3.58, 9.635, 13.672], [4.581, 8.368, 13.906], [0.452, 0.403, 5.799], [1.453, 0.963, 12.914], [10.4, 6.648, 6.356], [6.131, 1.59, 6.48], [10.175, 2.252, 11.718], [10.444, 7.557, 10.381], [1.228, 3.154, 5.404], [0.82, 2.446, 12.858], [7.602, 1.926, 7.039], [0.953, 1.858, 6.365], [0.738, 4.978, 10.058], [5.069, 4.354, 5.848], [8.784, 5.712, 9.787], [4.595, 6.946, 11.066], [7.721, 1.24, 11.746], [2.431, 1.623, 6.975], [10.278, 2.245, 7.42], [1.156, 10.014, 12.271], [8.69, 2.358, 11.147], [3.51, 1.493, 8.167], [5.62, 2.829, 5.528], [5.017, 1.381, 7.633], [9.438, 8.412, 11.363], [6.03, 6.272, 10.749], [8.871, 6.285, 5.869], [1.195, 5.02, 11.633], [1.297, 10.107, 10.673], [7.275, 6.494, 6.211], [6.795, 7.54, 10.146], [3.518, 8.372, 17.28], [2.263, 4.556, 7.465], [8.531, 4.134, 7.795], [5.993, 10.066, 10.717], [10.399, 9.663, 6.732], [6.222, 5.468, 5.456], [3.064, 0.186, 8.976], [4.226, 10.603, 12.547], [7.186, 9.444, 6.792], [6.262, 0.909, 13.875], [5.048, 10.559, 24.404], [5.062, 9.483, 20.182], [10.343, 8.532, 20.255], [10.284, 2.912, 22.402], [8.544, 8.118, 24.358], [8.55, 10.561, 24.407], [6.795, 4.16, 23.986], [6.804, 8.542, 20.298], [8.547, 1.501, 22.881], [1.723, 9.583, 20.228], [8.372, 4.316, 20.405], [5.046, 2.866, 24.354], [8.617, 5.899, 19.082], [5.05, 6.746, 22.88], [10.297, 0.382, 22.593], [1.617, 4.244, 20.453], [5.044, 5.309, 24.412], [10.359, 7.133, 18.861], [3.29, 2.906, 22.401], [1.55, 5.306, 24.416], [10.292, 8.16, 22.401], [6.799, 0.383, 22.589], [8.537, 7.079, 20.718], [10.271, 9.886, 18.706], [7.41, 9.393, 18.319], [1.446, 5.719, 19.072], [6.954, 1.758, 18.776], [10.249, 4.686, 18.87], [6.8, 9.411, 23.979], [6.793, 2.909, 22.398], [6.753, 2.962, 20.265], [8.545, 5.31, 24.416], [1.35, 0.647, 18.875], [2.939, 7.625, 15.986], [1.54, 2.864, 24.357], [10.294, 4.16, 23.991], [8.556, 0.611, 19.018], [6.799, 5.63, 22.596], [8.382, 6.658, 17.013], [8.547, 6.749, 22.886], [3.342, 7.387, 18.597], [3.284, 4.579, 18.565], [3.301, 9.408, 23.979], [1.551, 6.743, 22.884], [7.518, 4.801, 16.277], [5.123, 4.237, 20.224], [3.306, 8.155, 22.394], [8.54, 2.867, 24.359], [5.054, 8.116, 24.352], [10.298, 5.633, 22.604], [3.403, 8.478, 20.415], [5.047, 1.497, 22.879], [10.222, 3.254, 20.333], [3.333, 2.855, 16.0], [8.589, 1.789, 20.781], [1.572, 1.728, 20.659], [1.556, 8.114, 24.351], [4.918, 6.916, 20.717], [3.299, 5.628, 22.594], [10.298, 9.412, 23.984], [1.64, 7.02, 20.717], [3.142, 1.753, 18.502], [1.548, 10.555, 24.41], [5.111, 5.75, 18.979], [3.367, 2.964, 20.209], [1.107, 1.288, 16.71], [3.295, 0.38, 22.59], [1.546, 1.496, 22.884], [3.296, 4.159, 23.986], [6.662, 7.114, 18.831], [6.8, 8.158, 22.394], [6.462, 6.585, 15.384], [8.208, 3.832, 11.691], [4.617, 6.93, 15.138], [1.515, 5.311, 16.903], [2.935, 9.826, 17.675], [5.286, 2.366, 11.512], [4.717, 5.684, 16.903], [9.271, 3.788, 16.477], [7.446, 9.485, 15.671], [4.981, 1.844, 20.807], [3.306, 10.484, 15.022], [10.068, 2.163, 15.991], [5.864, 0.9, 12.07], [7.204, 1.206, 15.544], [8.514, 9.634, 20.547], [3.12, 4.661, 16.461], [8.667, 1.051, 16.898], [0.462, 2.85, 14.375], [3.56, 1.055, 16.617], [3.638, 5.409, 14.678], [8.659, 7.314, 12.284], [8.792, 1.528, 14.579], [8.289, 5.122, 14.231], [6.73, 3.018, 15.741], [10.229, 1.951, 18.814], [7.145, 8.194, 16.886], [8.433, 5.457, 12.566], [5.11, 8.339, 16.816], [5.329, 0.87, 16.598]]}, "run_times": ["melt and quench of 2 cells with the learned potential PET-MAD, 64 runs (173 atoms): 2,499 to 8,274 s each on 4 vCPUs (AMD EPYC, Intel Xeon).", "r²SCAN relaxation, 127 runs (173 atoms): 129 to 1,338 s each on 16 vCPUs (AMD EPYC, Intel Xeon).", "HSE06 single point, 4 runs (173 atoms): 445 to 1,099 s each on 16 vCPUs (AMD EPYC, Intel Xeon)."]}